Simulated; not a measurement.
{"material": "amorphous Hf₉₅Al₅ oxynitride with 48% N", "family": "amorphous high-κ oxides", "design": {"base": "Hf", "second": "Al", "second_percent": 5, "third": null, "third_percent": 0, "fourth": null, "fourth_percent": 0, "nitrogen": 48}, "nominal_atomic_percent": {"Al": 1.93, "Hf": 36.64, "N": 29.49, "O": 31.94}, "method": "One cell of this glass, which learned potentials quenched from the melt and DFT then relaxed. One cell's values scatter about the glass's. Springs kept the hot anions from pairing. So fast a quench leaves more disorder than a real glass has, and the composition may really crystallise or unmix. VASP then calculated the cells in r²SCAN+rVV10 at one k-point, without spin. A cell counts as relaxed if no force is over 0.15 eV/Å. A learned potential proposes how the ions follow a strain or a field, and directions in which it slides are pinned. That can leave one cell's modulus a fifth too high. The moduli are Voigt's averages, an upper bound. Neighbours are counted within 1.32 times the cation's usual distance to its three nearest anions, and their means are over the cations. The mean bond length averages each kind of bond's median. The formation energy is from the elements' crystals and molecules, whose runs had their own cutoff and k-meshes, with no correction. The electrons' responses are plain r²SCAN's. The spectrum is of independent electrons on a finer mesh, with the empty bands raised by HSE06's shift. Tauc's line is fitted where α is 30,000 to 200,000 per cm, and no gap is given where it ends well below the cells' lowest transitions. The index is at 633 nm, from ε∞ in a finite field, with that spectrum's dispersion.", "check_against_measurements": {"summary": "Against measurements on dense films and bulk glasses of oxides and oxynitrides, this method's mean error, and its root-mean-square error in a change, were: density 1% low and 5% (45 cases); Young's modulus 18% low and 21% (29 cases); index 1% high and 3% (34 cases); dielectric constant κ 3% low and 37% (76 cases); Tauc gap 13% low and 23% (31 cases, and 1 with no value). Over amorphous materials of all sorts, they were 1% high and 2% for 50 bond lengths, and 1% high and 13% for 53 coordination numbers. No formation energy or thermal conductivity was compared.", "properties": {"density": {"bar": "met", "least_change_taken_as_resolved": "12%"}, "Young's modulus": {"bar": "missed, with an error in a change of 21% (23% among films), against a bar of 11% and 64% for predicting no change", "least_change_taken_as_resolved": "26%"}, "refractive index": {"bar": "missed, with an error in a change of 4.1% among films, against a bar of 3.5% and 19% for predicting no change", "least_change_taken_as_resolved": "7%"}, "dielectric constant κ": {"bar": "missed, with an error in a change of 37% (45% among films), against a bar of 15% and 90% for predicting no change", "least_change_taken_as_resolved": "57%"}, "Tauc gap": {"bar": "missed, with an error in a change of 23%, against a bar of 9% and 39% for predicting no change", "least_change_taken_as_resolved": "26%"}, "mean bond length": {"bar": "missed, with an error in a change of 2.7% among films, against a bar of 2% and 22% for predicting no change", "least_change_taken_as_resolved": "4%"}, "mean coordination number": {"bar": "missed, with an error in a change of 13% (15% among films), against a bar of 10% and 69% for predicting no change", "least_change_taken_as_resolved": "17%"}}}, "atoms_in_the_cell": {"Al": 2, "Hf": 38, "N": 30, "O": 34}, "density_g_per_cm3": 10.012, "youngs_modulus_gpa": 171.834, "mean_coordination": 6.025, "mean_bond_length_angstrom": 2.131, "formation_energy_ev_per_atom": -2.746, "bulk_modulus_gpa": 147.84, "shear_modulus_gpa": 65.772, "failures": [], "structure_from_the_learned_potential": {"cubic_cell_side_angstrom": 10.917, "positions_angstrom": {"Al": [[9.332, 1.328, 9.986], [0.964, 0.757, 8.081]], "Hf": [[4.567, 1.092, 2.359], [3.67, 2.524, 9.759], [8.596, 3.758, 0.562], [5.077, 3.958, 1.381], [3.906, 10.477, 8.298], [3.22, 9.666, 3.794], [3.815, 1.507, 5.395], [0.202, 6.877, 0.829], [5.912, 9.709, 5.715], [7.256, 3.268, 4.179], [8.702, 3.682, 8.271], [6.117, 5.009, 9.519], [6.373, 0.665, 10.721], [0.841, 3.617, 10.633], [7.424, 6.777, 0.46], [9.39, 9.166, 0.011], [0.315, 7.154, 4.802], [1.06, 3.98, 7.027], [6.141, 7.892, 8.494], [3.262, 7.423, 6.343], [8.684, 10.226, 8.029], [10.445, 4.74, 3.115], [2.787, 4.501, 4.394], [1.324, 0.269, 0.391], [9.148, 0.963, 2.428], [1.241, 1.63, 3.384], [4.34, 8.94, 0.211], [9.412, 6.766, 8.622], [8.19, 6.718, 5.721], [2.859, 6.519, 1.82], [5.56, 6.805, 3.842], [2.944, 5.776, 9.488], [6.448, 1.706, 7.31], [5.674, 4.908, 6.567], [1.279, 8.734, 9.311], [9.304, 1.41, 5.823], [8.687, 8.263, 3.149], [0.55, 10.109, 5.367]], "N": [[4.942, 0.417, 6.687], [8.285, 5.206, 9.779], [4.628, 8.722, 7.246], [4.239, 5.837, 5.411], [7.213, 8.135, 4.674], [1.91, 4.095, 8.867], [4.961, 2.039, 0.526], [4.885, 0.007, 4.082], [8.098, 1.718, 0.625], [4.303, 4.444, 10.396], [0.042, 0.374, 9.669], [7.149, 6.2, 7.473], [10.513, 0.809, 4.296], [9.229, 7.375, 1.286], [1.107, 6.379, 2.868], [2.158, 2.156, 0.077], [6.764, 4.778, 0.79], [9.891, 3.097, 9.907], [10.28, 8.875, 4.215], [4.164, 5.333, 2.737], [8.366, 1.492, 8.278], [2.208, 0.347, 4.886], [2.882, 10.002, 10.164], [8.022, 7.959, 9.766], [0.888, 3.591, 4.006], [1.962, 8.476, 5.117], [9.442, 6.194, 4.129], [6.413, 3.595, 8.181], [0.505, 8.904, 0.429], [0.067, 1.342, 1.67]], "O": [[10.152, 8.854, 8.809], [2.886, 3.301, 6.045], [4.585, 8.364, 4.674], [8.76, 3.585, 2.747], [6.593, 7.415, 2.184], [2.702, 0.132, 2.204], [7.616, 0.236, 6.222], [10.411, 4.727, 1.073], [8.242, 10.611, 10.027], [3.356, 2.507, 3.503], [10.24, 10.718, 6.853], [5.462, 10.429, 1.207], [2.905, 7.409, 10.789], [9.879, 7.325, 6.641], [0.195, 6.644, 9.736], [1.559, 5.661, 5.805], [5.863, 2.737, 2.892], [4.661, 5.933, 8.191], [1.729, 10.018, 7.656], [2.715, 1.352, 8.244], [0.211, 2.146, 7.046], [7.298, 9.015, 7.281], [1.871, 5.291, 0.446], [8.008, 1.441, 4.081], [5.293, 1.225, 9.032], [6.789, 5.304, 4.753], [2.267, 7.278, 8.156], [3.668, 8.355, 2.17], [10.184, 4.871, 7.567], [5.543, 7.176, 10.411], [8.712, 9.979, 1.899], [8.384, 3.238, 6.028], [5.691, 2.915, 5.663], [5.553, 9.702, 9.593]]}}, "structure_relaxed_by_dft": {"cubic_cell_side_angstrom": 10.897, "positions_angstrom": {"Al": [[9.302, 1.324, 9.94], [0.968, 0.772, 8.095]], "Hf": [[4.504, 1.115, 2.332], [3.688, 2.52, 9.738], [8.58, 3.745, 0.578], [5.077, 3.971, 1.381], [3.904, 10.455, 8.269], [3.2, 9.632, 3.785], [3.805, 1.528, 5.392], [0.21, 6.855, 0.883], [5.899, 9.708, 5.663], [7.222, 3.263, 4.18], [8.697, 3.68, 8.242], [6.075, 5.012, 9.484], [6.353, 0.638, 10.703], [0.829, 3.582, 10.651], [7.432, 6.769, 0.411], [9.405, 9.186, 0.016], [0.311, 7.113, 4.832], [1.072, 3.952, 6.977], [6.161, 7.889, 8.424], [3.26, 7.384, 6.332], [8.66, 10.14, 8.011], [10.406, 4.692, 3.157], [2.778, 4.539, 4.358], [1.338, 0.308, 0.443], [9.119, 1.029, 2.446], [1.207, 1.658, 3.446], [4.366, 8.899, 0.204], [9.476, 6.75, 8.601], [8.141, 6.771, 5.731], [2.868, 6.49, 1.781], [5.557, 6.826, 3.799], [2.883, 5.746, 9.447], [6.428, 1.693, 7.306], [5.612, 4.867, 6.524], [1.319, 8.728, 9.332], [9.252, 1.389, 5.842], [8.684, 8.275, 3.124], [0.556, 10.086, 5.39]], "N": [[4.923, 0.417, 6.656], [8.252, 5.238, 9.745], [4.645, 8.711, 7.219], [4.231, 5.834, 5.331], [7.167, 8.133, 4.59], [1.873, 4.048, 8.858], [4.996, 2.039, 0.51], [4.856, 0.029, 4.06], [8.09, 1.704, 0.616], [4.275, 4.455, 10.396], [0.052, 0.385, 9.693], [7.072, 6.165, 7.44], [10.461, 0.779, 4.3], [9.214, 7.394, 1.26], [1.154, 6.26, 2.906], [2.209, 2.153, 0.113], [6.772, 4.776, 0.801], [9.857, 3.098, 9.888], [10.293, 8.847, 4.176], [4.162, 5.33, 2.725], [8.385, 1.47, 8.206], [2.202, 0.349, 4.887], [2.914, 10.003, 10.166], [8.039, 7.986, 9.698], [0.82, 3.588, 4.207], [1.954, 8.449, 5.113], [9.403, 6.185, 4.123], [6.404, 3.571, 8.166], [0.535, 8.872, 0.469], [0.073, 1.47, 1.686]], "O": [[10.186, 8.839, 8.817], [2.944, 3.348, 6.057], [4.559, 8.353, 4.67], [8.745, 3.503, 2.75], [6.528, 7.41, 2.097], [2.646, 0.134, 2.234], [7.563, 0.19, 6.23], [10.381, 4.705, 1.105], [8.232, 10.609, 9.991], [3.291, 2.56, 3.484], [10.197, 10.667, 6.855], [5.423, 10.416, 1.215], [2.925, 7.394, 10.746], [9.886, 7.314, 6.629], [0.23, 6.628, 9.755], [1.596, 5.698, 5.858], [5.823, 2.727, 2.894], [4.555, 5.832, 8.112], [1.727, 10.018, 7.656], [2.714, 1.365, 8.219], [0.204, 2.119, 7.043], [7.378, 8.872, 7.139], [1.849, 5.271, 0.44], [7.962, 1.428, 4.111], [5.283, 1.198, 9.007], [6.779, 5.313, 4.749], [2.264, 7.298, 8.152], [3.668, 8.332, 2.162], [10.173, 4.874, 7.55], [5.556, 7.122, 10.298], [8.745, 10.005, 1.893], [8.367, 3.24, 6.025], [5.682, 2.892, 5.643], [5.564, 9.677, 9.563]]}}, "run_times": ["melt and quench on the learned potential PET-MAD-S 1.6 (with VASP's single points, to correct its pressure), 6 runs (96 to 104 atoms): 6,501 to 12,705 s each on 4 vCPUs (AMD EPYC).", "r²SCAN+rVV10 relaxation in VASP, 6 runs (96 to 104 atoms): 348 to 1,387 s each on 16 vCPUs (AMD EPYC, Intel Xeon).", "r²SCAN response to a field in VASP, 4 runs (96 to 101 atoms): 888 to 7,275 s each on 16 vCPUs (AMD EPYC, Intel Xeon).", "r²SCAN+rVV10 force constants in VASP, 4 runs (96 to 101 atoms): 873 to 3,834 s each on 16 vCPUs (AMD EPYC).", "r²SCAN+rVV10 elastic constants in VASP, 6 runs (96 to 104 atoms): 841 to 2,433 s each on 16 vCPUs (AMD EPYC, Intel Xeon).", "HSE06 levels in VASP, 4 runs (96 to 101 atoms): 178 to 362 s each on 16 vCPUs (AMD EPYC, Intel Xeon).", "r²SCAN optical spectrum in VASP, 4 runs (96 to 101 atoms): 485 to 1,380 s each on 16 vCPUs (AMD EPYC, Intel Xeon)."]}